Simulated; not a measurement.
{"formula": "Ge5Te4Se", "space_group": "C2/m", "property": "Seebeck coefficient against doping and temperature", "of": {"carriers": "electrons"}, "method": {"name": "Boltzmann equation at a constant relaxation time, on HSE06's bands with spin–orbit coupling, as our own script fitted them to its levels and r²SCAN's", "program": "The DFT code and BoltzTraP2 26.3.1", "known_error": "In our tests on five undoped semimetals at 300 K, it had the wrong sign in two, and missed the measured coefficients by 8 to 79 μV/K, while it gave another, Fe₂VAl, a false gap of about 1 eV. In later tests with the DFT code on ScAs and WSi₂, whose bands overlap by over 1 eV, it had the right signs, and missed their small coefficients by up to 7 μV/K. In our tests on 16 doped crystals with gaps under 1 eV in r²SCAN, it missed 66 measured coefficients by 20 μV/K in the median, and nine in ten by under 70. Our checks add no k-points between the lines that a note describes, so a value can occasionally be off by several times what they show, above all where many bands cross near an edge, as in a supercell."}, "notes": ["The undoped values hang on the gap, and the coefficient above all on the assumption that electrons and holes have the same relaxation time. At 300 K they hold only for a perfect crystal, since a real one's defects can outnumber so few carriers.", "Each mass is that of one parabolic band with as many electrons and the same conductivity or Seebeck coefficient. Those are of the electrons alone, and count the undoped crystal's own among them.", "The values without an axis are for grains of all orientations side by side. In so low a symmetry the axes are the conductivity's principal ones, which are found anew at each doping and temperature.", "While one sign of carrier conducts, the coefficient depends on how the relaxation time changes with energy, and not on its length. The second set of values has scattering in proportion to the density of states, which in doped crystals missed measurements by more, nearly always falling short, and sometimes had the wrong sign.", "Doping only moves the Fermi level in the static crystal's bands, which is crude at 10²¹ per cm³. Phonon drag and polarons are left out, and whether the crystal can be so doped or so heated isn't calculated.", "The remaining notes are on the crystal's structure and ground state.", "With spin–orbit coupling a gap in r²SCAN+rVV10 is usually too narrow, so it needn't be nearer the real one than the gap without."], "caution": "Some of these results are doubtful; see the notes after them.", "values": {"net_doping_per_cm3": [1e+18, 1e+19, 1e+20, 1e+21], "seebeck_coefficient_microvolt_per_K": {"300 K": [null, null, null, -70], "600 K": [null, -377, -235, -126], "900 K": [65, -148, -308, -166]}, "seebeck_coefficient_with_scattering_by_density_of_states_microvolt_per_K": {"300 K": [null, null, null, -19], "600 K": [null, null, null, null], "900 K": [null, null, null, null]}, "seebeck_coefficient_by_axis_microvolt_per_K": {"best conducting": {"300 K": [-359, -210, -115, -68], "600 K": [null, -366, -227, -121], "900 K": [87, -117, -299, -161]}, "second": {"300 K": [null, null, -121, -71], "600 K": [null, -380, -237, -127], "900 K": [null, null, -311, -167]}, "third": {"300 K": [null, null, null, null], "600 K": [null, null, null, null], "900 K": [null, -174, null, null]}}, "conductivity_over_relaxation_time_1e18_per_ohm_m_s": {"300 K": [null, null, 19, 130], "600 K": [null, 1.9, 16, 130], "900 K": [3.0, 3.1, 14, 120]}, "conductivity_over_relaxation_time_by_axis_1e18_per_ohm_m_s": {"best conducting": {"300 K": [0.38, 3.2, 22, 140], "600 K": [0.56, 2.2, 18, 130], "900 K": [3.7, 3.6, 16, 130]}, "second": {"300 K": [null, null, 18, 130], "600 K": [null, 1.8, 16, 120], "900 K": [2.8, 2.9, 14, 120]}, "third": {"300 K": [null, null, null, null], "600 K": [null, null, null, null], "900 K": [2.6, 2.7, null, null]}}, "undoped_seebeck_coefficient_microvolt_per_K": {"300 K": null, "600 K": 136, "900 K": 88}, "undoped_seebeck_coefficient_with_scattering_by_density_of_states_microvolt_per_K": {"300 K": null, "600 K": null, "900 K": null}, "undoped_seebeck_coefficient_by_axis_microvolt_per_K": {"best conducting": {"300 K": null, "600 K": 170, "900 K": 108}, "second": {"300 K": null, "600 K": null, "900 K": null}, "third": {"300 K": null, "600 K": null, "900 K": null}}, "undoped_conductivity_over_relaxation_time_1e18_per_ohm_m_s": {"300 K": null, "600 K": null, "900 K": 3.1}, "undoped_conductivity_over_relaxation_time_by_axis_1e18_per_ohm_m_s": {"best conducting": {"300 K": null, "600 K": 0.63, "900 K": 3.8}, "second": {"300 K": null, "600 K": null, "900 K": 2.8}, "third": {"300 K": null, "600 K": null, "900 K": 2.6}}, "undoped_carriers_of_each_sign_per_cm3": {"300 K": 6800000000000000.0, "600 K": 7.6e+17, "900 K": 7.1e+18}, "fermi_level_above_the_conduction_band_bottom_eV": {"300 K": [-0.02, 0.05, 0.15, 0.3], "600 K": [-0.14, -0.04, 0.1, 0.28], "900 K": [-0.18, -0.14, 0.02, 0.25]}, "conductivity_mass_in_electron_masses": {"300 K": [null, null, 0.15, 0.22], "600 K": [null, 0.15, 0.17, 0.22], "900 K": [0.19, 0.19, 0.2, 0.24]}, "seebeck_mass_in_electron_masses": {"300 K": [null, null, null, 2.4], "600 K": [null, null, 1.4, 2.4], "900 K": [1.6, 1.7, 1.8, 2.4]}, "highest_power_factor_over_relaxation_time_1e10_W_per_m_K2_s": {"300 K": null, "600 K": null, "900 K": 330}, "doping_at_that_power_factor_per_cm3": {"300 K": null, "600 K": null, "900 K": 1e+21}, "seebeck_coefficient_at_that_power_factor_microvolt_per_K": {"300 K": null, "600 K": null, "900 K": -166}, "with_a_coefficient_of_at_least_100_microvolt_per_K": {"highest_power_factor_over_relaxation_time_1e10_W_per_m_K2_s": {"300 K": null}, "doping_at_that_power_factor_per_cm3": {"300 K": null}, "seebeck_coefficient_at_that_power_factor_microvolt_per_K": {"300 K": null}}, "gap_of_these_bands_eV": 0.27}, "structure": {"cell": {"a": 13.752, "b": 4.152, "c": 10.154, "beta": 119.47}, "sites": [["Ge", "2a", 0, 0, 0], ["Ge", "4i", 0.1961, 0, 0.7915], ["Ge", "4i", 0.4053, 0, 0.5943], ["Te", "4i", 0.1962, 0, 0.3038], ["Te", "4i", 0.3963, 0, 0.0964], ["Se", "2c", 0, 0, 0.5]], "relaxed_in": "r²SCAN+rVV10", "starting_structure": "a calculated one from the Alexandria database"}, "ground_state": {"method": "r²SCAN+rVV10", "program": "dft", "energy_above_hull_meV_per_atom": 61, "magnetic_order": "none"}, "notes_on_the_results": {"notes": ["The bands are r²SCAN's, corrected by a fit to HSE06's own levels at 53 k-points. Near the edges the fit misses a point that is left out of it by about 10 meV, on average.", "The bands have a gap of 0.27 eV, against a gap of 0.01 eV in r²SCAN with spin–orbit coupling. HSE06 was made self-consistent on a thin k-mesh, which can widen a narrow gap by about 0.05 eV.", "Within 0.3 eV of their bottom, the conduction bands have minima at the zone-boundary point k = (0, 0, 0.5) (one valley), at the zone-boundary point k = (1, 0, −0.5) (one valley, 0.02 eV higher), at the zone-boundary point k = (0.5, 0.5, −0.5) (2 valleys, 0.03 eV higher), at the zone-boundary point k = (0, 0, 0.5) (one valley, 0.17 eV higher) and further off at other points. Here k is in the reciprocal axes of the conventional cell. Valleys with a barrier of under 15 meV between them count as one. Where two bands cross, the interpolation can make the crossing look like a valley.", "The sums count the calculated bands' states within 1.2 eV of the band edges, with BoltzTraP2's limit on the Fermi function's argument (fd._FD_XMAX) set to 60. For the second set, our script finds the mean squared velocity at each energy in bins of 0.005 meV, on up to eight randomly shifted k-meshes.", "BoltzTraP2 interpolated the bands from 3,357 k-points that symmetry leaves distinct, and misses further points near the edges by about 3 meV. The crystal's lattice planes lie up to 8.8 Å apart, so each k-point near a band edge was put on a line of 12 across the zone, at right angles to those planes. As a check, the sums were repeated with lines of half as many, and with a Fourier series that is smoother from one line to the next, and on a coarser mesh of the interpolated bands, each time with other random shifts. That changes the given tables of Seebeck coefficients and conductivities by 5% or less, with a coefficient's size taken as at least 86 μV/K and at most 500. Any that it changes by over 5%, or doesn't give, is null, as is an axis's coefficient wherever its conductivity is. So is any mass or power factor that rests on one, or itself changes by over 10%, or whose best doping isn't settled.", "The undoped crystal's own electrons and holes change the coefficient by 10 μV/K or more up to 10¹⁹ per cm³ at 600 K and up to 10¹⁹ at 900 K, and the second set's often at heavier doping and lower temperature too. Those values, of which some even have their sign reversed, hang on the gap, and on giving electrons and holes the same relaxation time.", "The highest power factor is sought among the dopings of 10¹⁷ to 10²¹ per cm³ that give the coefficient the carriers' own sign, and leave the Fermi level within 0.5 eV of the gap. At 900 K it is still rising at one of those limits.", "The remaining notes are on the crystal's structure and ground state.", "In r²SCAN+rVV10, a gap as narrow as this crystal's is often half the real one, or less."]}, "run_times": {"this_property": ["r²SCAN single point, 2 runs (10 atoms): 10 s (48 k-points) and 17 s (144 k-points) on 4 vCPUs (AMD EPYC).", "r²SCAN single point with band energies (10 atoms, 108 k-points, bands at 157 k-points): 16 s on 16 vCPUs (AMD EPYC).", "r²SCAN single point with band energies, 2 runs (10 atoms, 108 k-points): 16 s (bands at 15 k-points) and 22 s (bands at 47 k-points) on 4 vCPUs (AMD EPYC).", "r²SCAN+SOC single point with band energies, 14 runs (10 atoms, 108 k-points): from 8 s (bands at 4 k-points) to 65 s (bands at 88 k-points) on 16 vCPUs, summing to 7.2 min.", "Gaussian-process model of a hybrid's correction to the bands, 4 runs: 2 to 4 s each on 4 vCPUs (AMD EPYC), summing to 12 s.", "HSE06+SOC single point with band energies, 4 runs (10 atoms, 24 k-points, light settings): from 99 s to 2.7 min (both of those: bands at 12 k-points) on 32 vCPUs (Intel Xeon), summing to 8.9 min.", "r²SCAN+SOC single point with band energies, 27 runs (10 atoms, 108 k-points): from 38 s to 3.5 min (both of those: bands at 96 k-points) on 16 vCPUs (Intel Xeon), summing to 36 min.", "BoltzTraP2, band interpolation and Boltzmann transport, 2 runs (10 atoms, 11 bands, 3,357 irreducible k-points): 2.4 to 3.4 min each on 16 vCPUs (AMD EPYC).", "BoltzTraP2, band interpolation and Boltzmann transport, 2 runs (10 atoms, 11 bands): 66 s (3,357 irreducible k-points) and 92 s (2,466 irreducible k-points) on 4 vCPUs (Intel Xeon).", "BoltzTraP2, band interpolation and search for valleys (10 atoms, 11 bands, 770 irreducible k-points): 32 s on 4 vCPUs (AMD EPYC).", "Together these used 18 vCPU-hours."]}}